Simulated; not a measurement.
{"what": "Modifying a surface, as before an etch: O replaced by S, on bare amorphous InGaZnO₄", "coverage": "2 exchanges in the cell, which is 1.7 per nm²", "series": "The coverage changes, through 1, 2, 4, 7, 9 and 14 in the cell.", "method": "Plane-wave PAW DFT in our DFT code, with a smooth cutoff centred on 570 eV, a Γ-centred 2×2 mesh, a dipole correction, and Gaussian smearing of 0.02 eV, extrapolated to zero. Slabs and gases were relaxed in r²SCAN+rVV10. RPBE, rev-vdW-DF2 and HSE06 are single points on the r²SCAN+rVV10 structures and lattice, and of those only rev-vdW-DF2 has dispersion. The cell keeps the untreated lattice, so a modified layer can be strained. Energies have no zero-point, thermal or spin–orbit terms, and none is a barrier. Each slab's energy had a search for lower electronic states, spin-polarised ones included (a lighter one in HSE06). Each gas is the lowest of a few shapes, in each functional's own lowest spin, which needn't be the measured ground state.", "starting_surface": "Ga₁₂In₁₂Zn₁₂H₆O₅₁, over 116.4 Å². The slab was cut from a glass that the learned potential PET-MAD-S 1.6 quenched from the melt, and that r²SCAN+rVV10 relaxed to zero stress. Its lower part is held, and carries three split water molecules. That potential placed the water, and annealed the slab, and r²SCAN+rVV10 then chose among several forms. This is one patch of 1.2 nm² of one glass, whose sites differ from each other and from other patches'.", "search": "Basin hopping with short anneals, on the learned potentials PET-MAD-XS and PET-MAD-S (1.6), which have no spin, tried 5,761 structures, with the added atoms on the surface, in its bonds and beneath it. The surface's own atoms could move, but none was added or lost beyond the exchange, which fixes only the net composition. A structure didn't count if a molecule had come off, if two like added atoms had bonded, if one lay among the held atoms, or if it stood over 6 Å above the starting top. DFT calculated 16 of them and relaxed 6, with PET-MAD-S choosing the optimiser's steps. The lowest in this cell needn't be the real surface's form, nor one that it can reach.", "known_errors": "This surface's values haven't been checked against measurements. On elemental metals, r²SCAN+rVV10 overbound 14 measured adatoms by a mean 12% of their bonds (0.41 eV), and RPBE erred by 5%. Against nine measured enthalpies of reactions among main-group gases, the bare electronic energies were off by a mean 2% (0.16 eV) in r²SCAN+rVV10, 8% in RPBE, 5% in rev-vdW-DF2 and 2% in HSE06. Against four of tungsten's fluorides, which also lack spin–orbit coupling, r²SCAN+rVV10 overbound by a mean 7% (0.9 eV). Removal energies haven't been checked against measurements, and aren't etch rates. They can jump by several eV between coverages, with how well the hole heals. Of about 1,600 whose remaining atoms another calculation also reached, a fifth were over 10% lower with the rest in its lowest known form. RPBE's removal energies can be far below the others'. In one test each on Si, TiN and HfO₂, relaxing the slabs in RPBE at its own volume raised them by 1, 5 and 19% (up to 0.65 eV), which closed under a fifth of that difference. A second search, twice as hard and from another seed, ended over 0.05 eV a cell above or below the first in 3 of 78 plain overlayers, and in 33 of 76 rebuilt layers. Those 33 differed by a median 3% of the mean reaction energy (0.04 eV), and four by over 10%. On the same structures and one k-point, VASP differed from our DFT code by a mean 0.7% in both 173 reaction energies (0.01 eV) and 100 removal energies (0.03 eV).", "lowest_structure_in_r²SCAN+rVV10": "The added atoms lie on the surface, and break none of its back bonds.", "reaction_energies_eV (negative is downhill)": [{"reaction": "O(surface) + H₂S(g) → S(surface) + H₂O(g)", "mean_from_the_starting_surface": {"r²SCAN+rVV10": -1.39, "RPBE": -1.29, "rev-vdW-DF2": -1.32, "HSE06": -1.43}, "methods_on_its_sign": "they agree", "mean_from_1_to_2_in_the_cell": {"r²SCAN+rVV10": -1.34, "RPBE": -1.21, "rev-vdW-DF2": -1.26, "HSE06": -1.38}}, {"reaction": "O(surface) + 1/2 S₂(g) → S(surface) + 1/2 O₂(g)", "mean_from_the_starting_surface": {"r²SCAN+rVV10": 0.28, "RPBE": 0.31, "rev-vdW-DF2": 0.34, "HSE06": 0.24}, "methods_on_its_sign": "they agree"}], "the_modified_layer": {"about": "All in r²SCAN+rVV10, as means over each group. For the surface's own atoms, two numbers are the values before and after the modification. Bonds are judged by distance. A back bond joins two of the starting surface's atoms, other than H and terminal groups, and counts as broken once it's 25% longer or another atom has gone into it. ICOHP (more negative for a stronger covalent bond, and not a bond energy) and the bond order ICOBI come from our DFT code's own, still provisional projection, and compare only between bonds of the same elements. Bader's charges are left out where their basins are in doubt. Löwdin's depend on the projection, and show only trends.", "added_atoms": [{"atoms": "1 S, bonded to 2 Ga", "height_over_those_Å": 1.6, "Bader_charge_e": -0.86, "Löwdin_charge_e": -0.31, "S–Ga": {"length_Å": 2.222, "ICOHP_eV": -6.35, "ICOBI": 0.97}}, {"atoms": "1 S, bonded to 3 Zn", "height_over_those_Å": 1.17, "Bader_charge_e": -0.86, "Löwdin_charge_e": -0.92, "S–Zn": {"length_Å": 2.249, "range_Å": [2.21, 2.28], "ICOHP_eV": -2.63, "ICOBI": 0.44}}], "lowest_and_highest_added_atom_over_the_starting_top_Å": [-1.07, 0.09], "mean_distance_to_the_nearest_like_added_atom_Å": {"S": 4.51}, "the_surface's_atoms": [{"atoms": "2 Ga, bonded to 1 S of the added atoms", "rise_Å": 0.03, "Bader_charge_e": [1.9, 1.73], "change_of_Löwdin_charge_e": -0.22, "back_bonds_an_atom": {"before": 4.0, "kept": 3.0, "lost_in_the_exchange": 1.0}, "kept_back_bonds": {"to": "O", "length_Å": [1.882, 1.877], "ICOHP_eV": [-5.45, -5.46], "ICOBI": [0.581, 0.584]}}, {"atoms": "3 Zn, bonded to 1 S of the added atoms", "rise_Å": 0.05, "Bader_charge_e": [1.3, 1.17], "change_of_Löwdin_charge_e": -0.07, "back_bonds_an_atom": {"before": 3.3, "kept": 2.3, "lost_in_the_exchange": 1.0, "new": {"O": 0.3}}, "kept_back_bonds": {"to": "O", "length_Å": [1.97, 1.97], "ICOHP_eV": [-1.8, -1.77], "ICOBI": [0.236, 0.227]}}], "broken_back_bonds_in_the_cell": 0}, "levels_eV": {"about": "The edges are the highest filled and lowest empty levels on the mesh, from the vacuum over the top face. The whole slab's are often states of its untreated back, so the upper half's take only levels with a third or more of their weight above about the starting slab's middle, and can jump by 1 eV or more as a level crosses that share. They are a thin slab's, which may be surface states, and aren't the bulk's ionisation energy or electron affinity.", "edges": {"r²SCAN+rVV10": {"before": {"whole_slab": [-7.22, -5.3], "upper_half": [-7.22, -5.3]}, "after": {"whole_slab": [-7.07, -5.32], "upper_half": [-7.07, -5.32]}}, "HSE06": {"before": {"whole_slab": [-8.01, -4.99], "upper_half": [-8.01, -4.99]}, "after": {"whole_slab": [-7.58, -5.04], "upper_half": [-7.58, -5.04]}}}, "rise_of_the_vacuum_level_over_the_held_atoms'_potential": {"r²SCAN+rVV10": 0.09, "RPBE": 0.1, "rev-vdW-DF2": 0.04, "HSE06": 0.1}}, "other_structures": {"others_that_r²SCAN+rVV10_relaxed_to_within_0.01_to_0.2_eV_a_cell": 0, "some_with_other_sites_or_bonds (which needn't be the next lowest)": [{"r²SCAN+rVV10_energy_above_this_one_eV_a_cell": 0.21, "added_atoms": "1 S bonded to 1 Ga and 1 In; 1 S bonded to 3 Zn. Broken bonds of the surface's own: 0."}, {"r²SCAN+rVV10_energy_above_this_one_eV_a_cell": 0.34, "added_atoms": "1 S bonded to 2 Ga; 1 S bonded to 3 Zn. Broken bonds of the surface's own: 1. New ones: 1."}]}, "structure": {"about": "Relaxed in r²SCAN+rVV10, in Cartesian Å, and without its 63 deepest atoms.", "cell": [[10.829, 0.0, 0.0], [0.318, 10.751, 0.0], [0.0, 0.0, 31.0]], "added": ["S 7.06 7.81 13.45", "S 2.80 8.74 12.29"], "others": ["O 0.48 3.87 13.35", "O 10.37 6.83 12.49", "O 3.91 3.34 12.44", "In 1.96 3.11 12.24", "Ga 8.51 6.73 12.16", "Ga 10.74 5.05 12.15", "Zn 0.70 8.14 11.94", "O 8.85 4.91 11.81", "Ga 6.93 8.93 11.53", "Zn 9.00 0.11 11.41", "O 9.40 1.93 11.37", "O 7.46 10.65 11.18", "Zn 1.96 10.46 11.10", "Ga 8.27 3.36 11.02", "O 1.40 1.54 10.99", "O 6.53 2.89 10.92", "O 10.68 9.59 10.86", "Ga 4.69 3.30 10.85", "O 1.19 4.70 10.79", "O 8.27 7.83 10.67", "Zn 3.92 8.48 10.32", "O 5.80 8.49 10.13", "O 4.34 1.69 9.89", "In 6.38 1.19 9.65", "In 10.68 2.07 9.63", "O 4.26 4.58 9.60", "O 2.83 10.25 9.32", "O 9.02 3.40 9.29"]}, "second_search": {"method": "A random sample of series was searched again, twice as hard and from another seed, with the same DFT. The rest of this record is the first search's.", "lowest_structure_in_r²SCAN+rVV10": "The added atoms lie on the surface, and break none of its back bonds.", "mean_energy_of O(surface) + H₂S(g) → S(surface) + H₂O(g), eV": {"r²SCAN+rVV10": -1.39, "RPBE": -1.29, "rev-vdW-DF2": -1.32}, "rise_of_the_vacuum_level_eV": {"r²SCAN+rVV10": 0.09, "RPBE": 0.1, "rev-vdW-DF2": 0.04}}, "run_times": ["r²SCAN+rVV10 relaxation of the starting surface in our DFT code, with other functionals' single points (93 atoms): 1,005 s on 16 vCPUs (Intel Xeon).", "r²SCAN+rVV10 relaxations of a gas in our DFT code, with other functionals' single points, 4 runs (2 to 3 atoms): 143 to 800 s each on 8 vCPUs (AMD EPYC).", "relaxations with the treatment undone, on the learned potential PET-MAD-S (1.6): 160 s on 16 vCPUs (Intel Xeon).", "HSE06 single points in our DFT code, from r²SCAN+rVV10's states (93 atoms): 36 s on one H200.", "basin hopping on the learned potentials PET-MAD-XS and PET-MAD-S (1.6), 4 runs (93 atoms): 875 to 2,428 s each on 16 vCPUs (AMD EPYC, Intel Xeon).", "r²SCAN+rVV10 relaxations of a coverage's candidates in our DFT code, with other functionals' single points, 2 runs (93 atoms): 2,851 to 2,888 s each on 16 vCPUs (AMD EPYC 9755, Intel Xeon 6975P-C).", "HSE06 single points in our DFT code, from r²SCAN+rVV10's states (93 atoms): 995 s on 32 vCPUs (Intel Xeon)."]}